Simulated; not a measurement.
{"formula": "CuFeIrO6", "space_group": "P-31c", "property": "magnetic ground state among collinear orders", "method": {"name": "r²SCAN+U (U = 2.5 eV on Fe)", "program": "The DFT code, and the DFT code for spin–orbit coupling, in r²SCAN's locally collinear form", "known_error": "On oxides and halides with a U in our tests, it told rightly whether a magnet has a net moment or is an antiferromagnet in 158 of 184, missed measured ordered moments by 0.3 μB on average, and gave an order to 10 of 11 that really have none. Its competing phases and elements may have used any of our builds. Put on one zero, their energies agreed within 0.13 meV per atom in nine of ten, but about one magnetic run in fifty ended in another state."}, "notes": ["The moments are spins alone, and a site's is that within a sphere whose radius is about 0.4 of its atom's shortest bond. That holds only a third to three quarters of a 4d or 5d ion's spin.", "The values with spin–orbit coupling rest on a further run, with no atom moved and the spins started along c. All the others leave it out.", "The polarisation is averaged over about 0.1 eV.", "Moments that are too large can reverse the polarisation's sign, as they do in iron.", "r²SCAN binds monovalent Cu in oxides too weakly against divalent Cu and the metal, by about 0.1 eV for each Cu atom in our test against measurement. So it makes Cu₂O unstable against CuO and Cu, though the real one is stable.", "The magnetic orders were compared without spin–orbit coupling, which is strong on Ir, and can change which is lowest."], "caution": "Some of these results are doubtful; see the notes after them.", "values": {"magnetic_order": "ferrimagnetic", "kind_of_order_is_decided_in_this_method": true, "net_moment_μB_per_formula_unit": 5.74, "magnetisation_T": 0.73, "site_moments_μB": {"Cu": -0.66, "Fe": 3.78, "Ir": 0.79, "O": 0.18}, "spin_polarisation_at_fermi_level_percent": 23, "with_spin_orbit": {"sizes_of_spin_moments_μB": {"Cu": 0.69, "Fe": 3.77, "Ir": 0.64, "O": 0.14}, "net_spin_moment_μB_per_formula_unit": 5.27}, "without_it_on_the_same_k_points": {"sizes_of_spin_moments_μB": {"Cu": 0.68, "Fe": 3.79, "Ir": 0.8, "O": 0.18}, "net_spin_moment_μB_per_formula_unit": 5.74}, "list_of_orders": [{"order": "parallel spins on Fe and Ir with Cu opposed", "energy_meV_per_magnetic_atom": 0}, {"order": "spins opposed in 2/3 of the Fe–Ir pairs at 2.87 Å and 2/3 of the Fe–Fe pairs at 5.17 Å", "energy_meV_per_magnetic_atom": 9.9}, {"order": "Fe opposed to Ir (spins opposed in all of the Fe–Ir pairs at 2.87 Å and none of the Fe–Fe pairs at 5.17 Å) (0.5 μB on Ir)", "energy_meV_per_magnetic_atom": 10.5}, {"order": "Fe opposed to Ir (spins opposed in all of the Fe–Ir pairs at 2.87 Å and none of the Fe–Fe pairs at 5.17 Å) (0.4 μB on Cu and 0.5 μB on Ir)", "energy_meV_per_magnetic_atom": 67}]}, "structure": {"cell": {"a": 4.974, "c": 8.605}, "sites": [["Cu", "2b", 0, 0, 0], ["Fe", "2c", "1/3", "2/3", 0.25], ["Ir", "2d", "2/3", "1/3", 0.25], ["O", "12i", 0.0062, 0.3472, 0.6275]], "relaxed_in": "r²SCAN+U (U = 2.5 eV on Fe)", "starting_structure": "a calculated one from the Alexandria database"}, "ground_state": {"method": "r²SCAN+U", "program": "The DFT code, and the DFT code for spin–orbit coupling, in r²SCAN's locally collinear form", "energy_above_hull_meV_per_atom": 130}, "notes_on_the_results": {"notes": ["By their coarse meshes of k-points, the list's energies can be several meV off.", "Spins are parallel out to 2.87 Å, and opposed in all of the Cu–Fe pairs at 3.59 Å and in all of the Cu–Ir pairs at 3.59 Å.", "This is the lowest state found from 17 collinear starts. The list's distances and energies, per Cu or Fe or Ir atom, are from rougher runs with fewer k-points, on the structure relaxed from parallel spins. With the two compared states relaxed and with the full k-points, the best other state whose large spins aren't parallel lies 4.9 meV per Cu or Fe or Ir atom higher. The list leaves out further states, from +15.3 up.", "The electrons with a U may settle in several states, and this is the lowest that a search found in this cell.", "The crystal comes out as a metal with its U, which suits insulators: a U favours moments, and an order of charges or orbitals that would open a gap can be missed.", "Spin–orbit coupling takes the ground state's density of states at the Fermi level from 0.31 to 0.44 per eV per atom.", "That build's U acts on slightly different orbitals, and its runs started from the ground state's moments, but not from its filling of the orbitals. Of the runs with and without the coupling, the DFT code warned, as it usually does for a metal with a U, that a state with another order of spins, orbitals or charges may be lower and have a gap.", "With spin–orbit coupling, Ir's spin density can point many ways within each atom, and r²SCAN has no unique form for that. The run with it takes the locally collinear form, which follows the spin's direction at each point. The gap and Ir's spin can depend strongly on that choice, and on the code. The projected form, which is the DFT code's default and takes only the spin along one axis, tends to give narrower gaps, and the multicollinear form wider ones. None is known to be the most accurate.", "The integral of the spin density's size, whatever its direction, is 6.87 μB per formula unit with the coupling and 7.28 without it."]}}